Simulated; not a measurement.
{"formula": "Sc5Zn2Sb", "space_group": "I4/mcm", "property": "Mössbauer parameters", "of": {"nucleus": "121Sb"}, "method": {"name": "r²SCAN", "program": "dft", "known_error": "In our tests its isomer shifts missed 16 measured ones by 0.5 mm/s on average, and its quadrupole couplings missed 83 measured ones of various elements, three of them Sb's, by 10% in the median."}, "notes": ["The parameters are for atoms at rest. Velocities are for the γ ray of 37.13 keV. The coupling is eQVzz, for the ground level's tabulated quadrupole moment Q of −543 mb (Stone, IAEA, INDC(NDS)-0833, 2021).", "The isomer shift is against InSb, from the density at the nucleus by a straight line that is fitted to the measured shifts of 16 sites. In our tests that line put InSb itself at +0.47 mm/s, and not at zero. How well it ranks similar crystals hasn't been tested.", "Spin–orbit coupling is left out, which can move the gradients at and beside Sb. In our tests it moved some heavy elements' by next to nothing, and Bi's in Bi₂Se₃ by over half."], "structure": {"cell": {"a": 7.499, "c": 12.048}, "sites": [["Sc", "4c", 0, 0, 0], ["Sc", "16l", 0.1556, 0.6556, 0.1449], ["Zn", "8h", 0.3644, 0.8644, 0], ["Sb", "4a", 0, 0, 0.25]], "relaxed_in": "r²SCAN", "starting_structure": "a calculated one from the Alexandria database"}, "values": {"sites": {"Sb": {"isomer_shift_mm_per_s": 1.88, "quadrupole_coupling_mm_per_s": 2.18, "Vzz_1e21_V_per_m2": -4.97, "asymmetry": 0, "Vzz_axis": "along c (towards a neighbouring Sc)"}}}, "ground_state": {"method": "r²SCAN", "program": "dft", "energy_above_hull_meV_per_atom": 15, "magnetic_order": "none"}, "notes_on_the_results": {"notes": ["By Löwdin's projections, Sb's valence shell holds 1.58 s and 4.14 p electrons, of which the p orbital along the axis of Vzz holds 1.39 electrons, and the two across it 1.38 each on average. These counts move charge from anions to cations, so they compare only between sites with like neighbours, and to about 0.03 electron. In our tests an imbalance of under 0.2 electron followed the gradient poorly. In a few test crystals an s electron was worth about −19 mm/s of shift, and a p electron +1."]}, "run_times": {"this_property": ["r²SCAN single point with electric field gradients (16 atoms, 600 k-points): 15 s on 16 vCPUs (AMD EPYC).", "r²SCAN single point with electric field gradients (16 atoms, 256 k-points): 34 s on 4 vCPUs (Intel Xeon).", "r²SCAN single point (16 atoms, 256 k-points): 40 s on 4 vCPUs (AMD EPYC).", "Together these used 8.9 vCPU-minutes."]}}